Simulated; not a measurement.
{"formula": "Ca2Ir4AlSi3", "space_group": "P-4m2", "property": "relaxed structure and formation energy", "method": {"name": "r²SCAN", "program": "our DFT code", "known_error": "On alloys and other crystals with few anions or none in our tests, it missed measured formation enthalpies by 0.05 eV per atom and volumes by 1.5% on average. Its competing phases and elements may have used any of our builds. Put on one zero, their energies agreed within 0.13 meV per atom in nine of ten, but about one magnetic run in fifty ended in another state."}, "notes": ["A learned potential took the relaxation's first steps, and DFT finished it. No distortion of lower symmetry was looked for, except any that an order of spins or orbitals brings, so the crystal may be unstable against one.", "The values with spin–orbit coupling rest on a further run, with no atom moved. All the others leave it out. In our tests on six compounds, our DFT code and VASP differed by 0.01 eV per atom on average in the coupling's effect on the formation energy.", "The hull is built from a list of measured and predicted phases of these elements, in the same method. Most of those were relaxed by a learned potential and then loosely by DFT, which in a few left the potential's cell as it was.", "In our tests the cohesive energies of 22 transition metals missed by 0.4 eV per atom on average, and a compound carries its elements' errors in proportion.", "The states at the Fermi level are averaged over about 0.1 eV.", "A label such as Ir1 counts that element's sites, in the structure's order.", "The formation energy is relative to fcc Ca, fcc Ir, fcc Al and diamond Si.", "Our list of phases has no other structure of this formula, so none was compared."], "values": {"formation_energy_eV_per_atom": -0.979, "energy_above_hull_meV_per_atom": 26, "cohesive_energy_eV_per_atom": 6.01, "band_gap_eV": 0.0, "states_at_fermi_level_per_eV_per_atom": 0.36, "unenhanced_sommerfeld_coefficient_mJ_per_K2_per_mol_of_atoms": 0.85, "density_g_per_cm3": 9.42, "volume_Å3_per_atom": 16.93, "magnetic_order": "none", "formation_energy_with_spin_orbit_eV_per_atom": -0.959, "band_gap_with_spin_orbit_eV": 0.0, "states_at_fermi_level_with_spin_orbit_per_eV_per_atom": 0.37, "dimensions_of_bonding": 3, "is_polar": false, "nearest_neighbours_Å": {"Ir–Si": 2.4, "Ir–Al": 2.46, "Ca–Ir": 3.13}, "neighbours": {"Ca": "8 Ir (4 at 3.13 and 4 at 3.23 Å), 6 Si (4 at 3.15 and 2 at 3.27 Å) and 2 Al at 3.27 Å [1 more Si at 3.75 Å]", "Ir1 and Ir2": "4 Si at 2.40 Å, 4 Ir at 2.90 Å and 4 Ca at 3.23 Å", "Ir3": "3 Si (1 at 2.42 and 2 at 2.46 Å), 2 Al at 2.46 Å and 4 Ca at 3.13 Å", "Al": "4 Ir at 2.46 Å, 4 Si at 2.90 Å and 4 Ca at 3.27 Å [distorted cuboctahedron]", "Si1": "4 Ir at 2.46 Å, 4 Al at 2.90 Å and 4 Ca at 3.27 Å [distorted cuboctahedron]", "Si2": "5 Ir (4 at 2.40 and 1 at 2.42 Å) and 4 Ca at 3.15 Å [1 more Ca at 3.75 Å]"}, "shortest_distances_of_other_pairs_Å": {"Si–Si": 3.83}, "lowest_mixture_of_other_formulas": [{"formula": "CaIr2Si2", "space_group": "I4/mmm", "share_of_atoms": 0.5, "formation_energy_eV_per_atom": -1.022, "structure_is_by_analogy": true}, {"formula": "CaIr2AlSi", "space_group": "P4/nmm", "share_of_atoms": 0.5, "formation_energy_eV_per_atom": -0.988, "structure_is_by_analogy": true}], "energy_above_that_mixture_meV_per_atom": 26}, "structure": {"cell": {"a": 4.096, "c": 10.092}, "sites": [["Ca", "2g", 0, 0.5, 0.247], ["Ir", "1a", 0, 0, 0], ["Ir", "1b", 0.5, 0.5, 0], ["Ir", "2g", 0, 0.5, 0.6358], ["Al", "1c", 0.5, 0.5, 0.5], ["Si", "1d", 0, 0, 0.5], ["Si", "2g", 0, 0.5, 0.8757]], "relaxed_in": "r²SCAN", "before_relaxation": {"source": "a calculated one from the Alexandria database", "space_group": "P-4m2", "cell": {"a": 4.129, "c": 10.133}, "sites": [["Ca", "2g", 0, 0.5, 0.247], ["Ir", "1a", 0, 0, 0], ["Ir", "1b", 0.5, 0.5, 0], ["Ir", "2g", 0, 0.5, 0.6357], ["Al", "1c", 0.5, 0.5, 0.5], ["Si", "1d", 0, 0, 0.5], ["Si", "2g", 0, 0.5, 0.8752]]}}, "notes_on_the_results": {"notes": ["No lower state came from starting with parallel or opposed spins."]}, "run_times": {"relaxation_and_ground_state": ["The learned potential PET-MAD, first guess at the structure, which DFT may not use (10 atoms): 11 s on 4 vCPUs (AMD EPYC).", "Our DFT code, r²SCAN single point, 10 runs: from 11 s (10 atoms, 196 k-points, light settings) to 51 s (20 atoms, 98 k-points, spin-polarised, light settings) on 4 vCPUs (AMD EPYC), summing to 4.3 min.", "Our DFT code, r²SCAN single point, 2 runs (20 atoms, 108 k-points, spin-polarised, light settings): 21 s each on 16 vCPUs (AMD EPYC).", "Our DFT code, r²SCAN relaxation (10 atoms, 256 k-points, 5 steps): 10 s on 16 vCPUs (AMD EPYC).", "Our DFT code, r²SCAN single point with band energies (10 atoms, 256 k-points, bands at 148 k-points): 13 s on 16 vCPUs (AMD EPYC).", "Our DFT code, r²SCAN single point with density of states (10 atoms, 147 k-points, 1,176-point k-mesh for the density of states): 22 s on 4 vCPUs (AMD EPYC).", "Our DFT code, r²SCAN+SOC single point with density of states (10 atoms, 147 k-points, 1,176-point k-mesh for the density of states): 31 s on 16 vCPUs (AMD EPYC).", "Together these used 45 vCPU-minutes."]}}